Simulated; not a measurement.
{"formula": "Ti5WMn6", "space_group": "Cmmm", "property": "relaxed structure and formation energy", "method": {"name": "r²SCAN", "program": "dft", "known_error": "On magnetic metals in our tests, it missed measured formation enthalpies by 0.08 eV per atom and volumes by 2% on average. Its competing phases and elements may have used any of our builds. Put on one zero, their energies agreed within 0.13 meV per atom in nine of ten, but about one magnetic run in fifty ended in another state."}, "notes": ["A learned potential took the relaxation's first steps, and DFT finished it. No distortion of lower symmetry was looked for, except any that an order of spins or orbitals brings, so the crystal may be unstable against one.", "In our tests the cohesive energies of 22 transition metals missed by 0.4 eV per atom on average, and a compound carries its elements' errors in proportion.", "The states at the Fermi level are averaged over about 0.1 eV.", "A label such as Ti1 counts that element's sites, in the structure's order.", "The formation energy is relative to ω-Ti (lower in r²SCAN than its usual form), bcc W and antiferromagnetic δ-Mn (lower in r²SCAN than its usual form).", "Our list of phases has no other structure of this formula, so none was compared.", "r²SCAN can give a metal moments that are too large, or that the real one lacks, and can choose the wrong order."], "structure": {"cell": {"a": 4.226, "b": 12.652, "c": 5.963}, "sites": [["Ti", "2a", 0, 0, 0], ["Ti", "4i", 0, 0.3332, 0], ["Ti", "4j", 0, 0.3321, 0.5], ["W", "2d", 0, 0, 0.5], ["Mn", "4l", 0, 0.5, 0.2547], ["Mn", "8n", 0, 0.1647, 0.252]], "relaxed_in": "r²SCAN", "before_relaxation": {"source": "a guess, made by putting other elements into another crystal's structure, and relaxing or resizing it with learned potentials", "space_group": "Cmmm", "cell": {"a": 4.218, "b": 12.646, "c": 5.964}, "sites": [["Ti", "2a", 0, 0, 0], ["Ti", "4i", 0, 0.3331, 0], ["Ti", "4j", 0, 0.3311, 0.5], ["W", "2d", 0, 0, 0.5], ["Mn", "4l", 0, 0.5, 0.2553], ["Mn", "8n", 0, 0.1649, 0.252]]}}, "values": {"formation_energy_eV_per_atom": -0.1, "energy_above_hull_meV_per_atom": 23, "cohesive_energy_eV_per_atom": 4.33, "band_gap_eV": 0.0, "states_at_fermi_level_per_eV_per_atom": 0.73, "unenhanced_sommerfeld_coefficient_mJ_per_K2_per_mol_of_atoms": 1.73, "density_g_per_cm3": 7.84, "volume_Å3_per_atom": 13.28, "magnetic_order": "ferrimagnetic", "kind_of_order_is_decided_in_this_method": true, "net_moment_μB_per_formula_unit": 3.0, "formation_energy_with_spin_orbit_eV_per_atom": -0.099, "band_gap_with_spin_orbit_eV": 0.0, "states_at_fermi_level_with_spin_orbit_per_eV_per_atom": 0.73, "dimensions_of_bonding": 3, "is_polar": false, "nearest_neighbours_Å": {"W–Mn": 2.56, "Ti–Mn": 2.57}, "neighbours": {"Ti1": "8 Mn (4 at 2.57 and 4 at 2.60 Å), 2 W at 2.98 Å and 4 Ti at 2.99 Å", "Ti2": "8 Mn (4 at 2.59, 2 at 2.60 and 2 at 2.61 Å) and 6 Ti (4 at 2.98 and 2 at 2.99 Å)", "Ti3": "8 Mn at 2.58 Å, 4 Ti (2 at 2.96 and 2 at 2.98 Å) and 2 W at 3.00 Å", "W": "8 Mn (4 at 2.56 and 4 at 2.57 Å) and 6 Ti (2 at 2.98 and 4 at 3.00 Å)", "Mn1": "2 W at 2.57 Å, 6 Ti (2 at 2.58 and 4 at 2.60 Å) and 6 Mn (1 at 2.92, 4 at 2.97 and 1 at 3.04 Å)", "Mn2": "1 W at 2.56 Å, 7 Ti at 2.57 to 2.61 Å and 6 Mn at 2.96 to 3.02 Å"}, "lowest_mixture_of_other_formulas": [{"formula": "TiMn", "space_group": "Pm-3m", "share_of_atoms": 0.583, "formation_energy_eV_per_atom": -0.124, "structure_is_by_analogy": true}, {"formula": "TiMn2", "space_group": "P6_3/mmc", "share_of_atoms": 0.312, "formation_energy_eV_per_atom": -0.134, "structure_is_from": "the Materials Project"}, {"formula": "TiW4", "space_group": "R-3m", "share_of_atoms": 0.104, "formation_energy_eV_per_atom": -0.085, "structure_is_from": "our own calculations"}], "energy_above_that_mixture_meV_per_atom": 23}, "notes_on_the_results": {"notes": ["The values with spin–orbit coupling rest on a further run, with no atom moved and the spins started along c. All the others leave it out. The coupling's change in the states at the Fermi level is only rough, above all near a band's edge, since its tetrahedra aren't corrected for the bands' curvature.", "The hull is built from a list of measured and predicted phases of these elements, in the same method. Most of those were relaxed by a learned potential and then loosely by DFT, which in a few left the potential's cell as it was. Where a further search of such a phase's structure and magnetic order ended lower and lowers the hull, that result counts.", "The relaxed crystal is itself among the listed phases, one built by analogy with a form of Ti₅TaMn₆."]}, "run_times": {"relaxation_and_ground_state": ["The learned potential PET-OMat, first guess at the structure, which DFT may not use (12 atoms): 10 s on 4 vCPUs (AMD EPYC).", "r²SCAN single point (12 atoms, 72 k-points, spin-polarised): 58 s on 4 vCPUs (AMD EPYC).", "r²SCAN single point, 2 runs (12 atoms, spin-polarised, light settings): 36 s (270 k-points) and 3.0 min (320 k-points) on 16 vCPUs (AMD EPYC).", "r²SCAN relaxation, 4 runs (spin-polarised): from 25 s (12 atoms, 270 k-points, 6 steps) to 65 s (24 atoms, 270 k-points, 5 steps) on 16 vCPUs (AMD EPYC), summing to 2.8 min.", "r²SCAN single point (12 atoms, 320 k-points, light settings): 17 s on 4 vCPUs (AMD EPYC).", "r²SCAN single point, 77 runs (spin-polarised): from 9 s to 34 s (both of those: 12 atoms, 320 k-points, light settings) on 16 vCPUs (AMD EPYC), summing to 24 min.", "r²SCAN single point with band energies (12 atoms, 540 k-points, bands at 244 k-points, spin-polarised): 39 s on 16 vCPUs (AMD EPYC).", "r²SCAN single point with density of states (12 atoms, 144 k-points, 1,152-point k-mesh for the density of states, spin-polarised): 20 s on 16 vCPUs (AMD EPYC).", "r²SCAN+SOC single point with density of states (12 atoms, 144 k-points, 1,152-point k-mesh for the density of states): 59 s on 16 vCPUs (AMD EPYC).", "Together these used 8.8 vCPU-hours."]}}